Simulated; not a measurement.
{"formula": "FePt9In2", "space_group": "P4/mmm", "property": "magnetocrystalline anisotropy and orbital moments", "method": {"name": "r²SCAN with spin–orbit coupling, in the projected form, by second variation, summed by tetrahedra", "program": "dft", "known_error": "On 20 ferromagnetic metals in our tests, given their measured structures and orders, it had the measured easy direction for 16 and the anisotropy constant within a factor of two for 10, but another order can reverse its sign. r²SCAN has no unique form for spins that can tilt. On 60 random magnets with small cells, in the DFT code but with smearing, older PAW data and coarser k-meshes, the spin–orbit part in its multicollinear form, which we trust less, differed from the projected form's by a median of 21%, and had the other sign for 6. In the projected form, second variation came within 10% of self-consistent runs for 56 of the 58 of those that had both."}, "notes": ["With so heavy an element, second variation can be a third off a self-consistent result.", "The anisotropy is for 0 K, and includes the dipolar energy. We haven't tested the orbital moments against measurements.", "An element's sites are numbered as they come in the structure.", "The remaining notes are on the crystal's structure and ground state.", "r²SCAN can give a metal moments that are too large, or that the real one lacks, and can choose the wrong order."], "structure": {"cell": {"a": 3.977, "c": 11.901}, "sites": [["Fe", "1a", 0, 0, 0], ["Pt", "1c", 0.5, 0.5, 0], ["Pt", "2e", 0, 0.5, 0.5], ["Pt", "2h", 0.5, 0.5, 0.3289], ["Pt", "4i", 0, 0.5, 0.1563], ["In", "2g", 0, 0, 0.3297]], "relaxed_in": "r²SCAN", "starting_structure": "a calculated one from the Alexandria database"}, "values": {"anisotropy_constant_MJ_per_m3": -1.59, "anisotropy_energy_meV_per_magnetic_atom": -1.9, "easy_plane_at_right_angles_to": "c", "direction_is_clear_of_the_k_point_error": true, "field_that_turns_it_out_of_the_plane_T": 12, "spin_magnetisation_T": 0.33, "orbital_moments_μB": {"spins along c": {"Fe": 0.063, "Pt1": 0.068, "Pt2": 0.006, "Pt3": 0.012, "Pt4": 0.052}, "spins along [110]": {"Fe": 0.061, "Pt1": 0.044, "Pt2": 0.011, "Pt3": 0.02, "Pt4": 0.054}}}, "ground_state": {"method": "r²SCAN", "program": "dft", "energy_above_hull_meV_per_atom": 0, "magnetic_order": "ferromagnetic"}, "notes_on_the_results": {"notes": ["Spin–orbit coupling is added to the collinear state by second variation. In r²SCAN the spin moments within atomic spheres are Fe 3.63, Pt1 0.33, Pt2 0.07, Pt3 0.11, Pt4 0.29 μB. The magnetic atoms are taken to be those of Fe.", "The spins lie in the plane at right angles to c. Along c they cost 1.87 meV per magnetic atom more, so K = −1.59 MJ/m³, to within about 0.13 from the k-points and how they are summed. Within the plane, [110] is easier than a by 0.24 meV per magnetic atom.", "In meV per magnetic atom, the energy along [110] less that along c is made of −1.55 from spin–orbit coupling in second variation with smearing, −0.25 from removing the smearing and −0.07 from the dipolar fields between the atoms (without a sample's shape). Half the change in each element's spin–orbit energy is Fe +0.03, Pt −1.02, In +0.02. That splits what two elements cause together equally between them, and would add up to the first part if second order were exact. Here the shares add up to −0.98, which is far from it, so they are at best a rough guide to which element causes the anisotropy.", "Orbital moments are means over a site's atoms, projected on orthogonalised (Löwdin) atomic orbitals, in second variation, and positive where parallel to the atom's spin.", "As a magnet it has no easy axis, and so no magnetic hardness.", "The dipolar part is summed over the spin density of the run without spin–orbit coupling. It leaves out each atom's field on itself, taking an atom to be all the points that lie nearest to it.", "In its projected form, r²SCAN sees the spin density only along the direction that is being tested, so a tilt of the spins away from that direction has no exchange field.", "The finest k-mesh has 5,400 points. The directions' energies are summed on it by tetrahedra, which have no smearing but converge more slowly with the k-mesh. The density, the spin and orbital moments and the elements' shares have a Gaussian smearing of 0.1 eV. The PAW data and the cutoff, of 627 eV, are the defaults of the DFT code."]}, "run_times": {"this_property": ["r²SCAN single point (12 atoms, 200 k-points, spin-polarised): 30 s on 4 vCPUs (Intel Xeon).", "NumPy and SciPy, dipolar sum over the spin density: 8 s on 4 vCPUs (Intel Xeon).", "r²SCAN single point with force-theorem magnetic anisotropy, continued from the converged state, 2 runs (12 atoms, 200 k-points, spin-polarised): 3.9 min (1,600-point k-mesh for the non-self-consistent bands) and 9.0 min (5,400-point k-mesh for the non-self-consistent bands) on 4 vCPUs (Intel Xeon).", "Together these used 54 vCPU-minutes."]}}